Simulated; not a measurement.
{"property": "core-level binding energies and their shifts (XPS)", "surface": "bare anatase TiO₂(101)", "species": "aniline (aniline), adsorbed whole. Its N is bonded to 1 Ti of the surface.", "structure_from": "r²SCAN+rVV10 in our DFT code relaxed it, after a search with a learned potential. It's the lowest structure found in which the adsorbate stays whole, and its reactions, which may lead lower, weren't searched for. In that functional it lies at -1.46 eV from the clean slab and the free adsorbate.", "series": ["Core levels after adsorption of ammonia and the primary amines, RNH2, on bare anatase TiO₂(101), changing the group R", "Core levels after adsorption of substituted benzenes on bare anatase TiO₂(101), changing the substituent", "Core levels after adsorption of aniline on bare oxides, changing the oxide", "Core levels after adsorption of aniline on bare TiO₂ and SrTiO₃, changing the form and face"], "slab": "The slab was cut from the bulk crystal, with 4 corrugated layers, of which the lowest is held. Its back is bare and relaxed. Here its cell has 96 O, 48 Ti, N, 6 C and 7 H in all, on 1.16 nm², which makes 0.86 of the added species per nm².", "definition": "A binding energy is the energy that takes one electron out of that atom's core shell, with the other electrons relaxed and the nuclei held, as in the main line of an X-ray photoelectron spectrum (XPS). It counts from the clean face's vacuum level, with the substrate's own lines held where they are on the clean face, as spectra are aligned in practice. A measured spectrum counts from the sample's Fermi level, and so lies several eV lower, so it's the distances between the lines here, the substrate's included, that compare with one. A shift is this line less the other, so that a positive one is a higher binding energy. Its initial-state part is the change in the depth of the shell's Kohn–Sham level without a hole, and its final-state part is the rest, which is negative where the hole is better screened. Satellites, multiplets and vibrations are left out.", "method": "Plane-wave PAW DFT in VASP 6.6.1, in r²SCAN, HSE06 and PBEsol, all on that one structure, with a cutoff of 450 eV, real-space projectors, Gaussian smearing of 0.05 eV, the Γ point, and the Coulomb kernel cut off across the vacuum. The PAW files are O, Ti_sv, N_GW, C and H. Each energy is the difference of two self-consistent total energies, with and without the hole (ΔSCF). The hole is spherical and has no spin, and the rest of the core is frozen. The runs have no spin. The electron leaves the slab. Our own classical correction turns the thin slab, with a hole in every cell, into a thick solid with one hole. It treats the hole as a charge in a layered dielectric (after Komsa and Pasquarello, Phys. Rev. Lett. 110, 095505, 2013), whose permittivity is the slab's own answer to a field in r²SCAN. With a hole the bands' fillings are held, with few or no empty bands, so VASP's warnings of too few bands and of their order are expected. The energy is minimised until a step gains under 3 meV, or for at most 16 steps (twice, if those still gain over 30), in PBEsol from the ground state's orbitals, and then in each other functional from the last one's. That aims at the state which grows out of the ground state, though where the hole pulls an empty level down, electrons can drift into it. Charges are Bader's, from critic2, and count the hole's own. They're only a rough guide to a shift, since a hole makes its atom's basin swell, and the border between two atoms of one element moves easily. So a species' gain of Bader electrons overstates what the hole draws from the slab, most of all where its atom is bonded to the surface. A bond here is a distance within about 0.4 Å of the sum of two covalent radii.", "scale": "The calculation gives only differences, so each functional is made to match one measured line of each element, which no shift depends on: N 1s at 405.52 eV in NH3 gas (as given by Jana and Herbert, 2023); C 1s at 290.84 eV in CH4 gas (as given by Wang and Chong, 2025); Ti 2p3/2 at 453.8 eV from the Fermi level in titanium (as given by the X-Ray Data Booklet), with HSE06 made to match r²SCAN on TiCl4 gas instead; O 1s at 539.9 eV in H2O gas (as given by Ozaki et al., 2016). ", "known_errors": "Our lab check was on OH, water and small molecules on oxides, half of them on TiO₂. r²SCAN missed 14 measured shifts between two lines of one element in one sample by 0.30 eV on average, or 11% of their mean size (HSE06 by 0.31 eV and PBEsol by 0.29 eV), and by 1.1 at most, and had the right sign in 14 of the 14 of 0.2 eV or more. It missed 4 distances between lines of unlike elements by 0.34 eV on average, or 0.16% (HSE06 by 0.26 eV and PBEsol by 0.53 eV), and by 0.5 at most. That met our own marks. A transition metal's own line in a compound is less sure: r²SCAN missed 6 measured shifts of Ti, Cr, Fe and Co between gases by 0.45 eV on average, or 18% (HSE06 by 0.30 eV). The scale of Ti is set in a metallic crystal, and carries over to other materials less well. On such scales r²SCAN's binding energies of gases were off from measurements by -0.1 to +0.1 eV for Sn, -1.2 to -0.3 eV for Ti, -1.1 to -0.3 eV for Cr, +0.3 to +0.4 eV for Fe and +0.2 to +0.9 eV for Co (at most 0.3%), and no other element was tested. A distance between such a line and another element's has that error too, and shifts between like compounds should be surer. On the molecules by which we chose the PAW files, r²SCAN's shifts differed on average from those of all-electron PySCF, whose whole core relaxes, by 0.04 eV for N (1%; 8 molecules; 0.02 eV in the final-state part alone), 0.05 eV for C (1%; 10 molecules; 0.03 eV in the final-state part alone), 0.09 eV for Ti (3%; 3 molecules; 0.10 eV in the final-state part alone) and 0.03 eV for O (2%; 8 molecules; 0.05 eV in the final-state part alone). In tests on a few insulators and semiconductors, a line moved by 0.03 eV on average and 0.16 at most with the holes twice as far apart, at the same coverage (21 holes, in PBEsol); by 0.03 eV on average and 0.10 at most with a thicker slab (9 holes, in PBEsol); by 0.01 eV on average and 0.08 at most with a finer k-mesh (15 holes, in PBEsol); by 0.03 eV on average and 0.13 at most with a cutoff of 600 eV and exact projectors (9 holes, in r²SCAN). Between our thin slabs of one compound, the distance of the substrate's own lines from each other varies by up to about 0.4 eV (0.7 in SrTiO₃). No shift of a surface species from a free molecule was checked against measurements, and such a one also has the error of the face's vacuum level. The lines are for this coverage, and include the field of the species in the other cells. In three PBEsol tests outside metals, a quarter of the coverage moved a line by 0.14 to 0.37 eV, or 14 to 27% of the species' change to the vacuum level. A line also depends on its structure: bonds 0.02 Å shorter moved one molecule's Hf 4f by 0.22 eV.", "substrate": {"about": "Its own lines are of a hole on one atom near the clean slab's middle, which is only 6 Å under its outermost atoms, moved by their initial-state shifts to the mean of that element's atoms there.", "binding_energy_eV": {"Ti 2p3/2": {"r²SCAN": 463.4, "HSE06": 463.7, "PBEsol": 462.98}, "O 1s": {"r²SCAN": 535.58, "HSE06": 535.64, "PBEsol": 535.67}}, "electronic_permittivity_in_the_slab's_middle_in_r²SCAN": 5.3, "change_of_the_vacuum_level_from_the_clean_face's_in_r²SCAN_eV": -0.78}, "lines": [{"line": "N 1s", "atom": "N1", "which_is": "N in aniline, bonded to 2 H and C, and to Ti of the surface", "atoms_like_it_with_itself": 1, "bond_lengths_ang": {"H": [1.01, 1.02], "C": [1.43], "surface Ti": [2.34]}, "height_over_the_clean_face's_outermost_heavy_atom_ang": 1.4, "binding_energy_eV": {"r²SCAN": 405.68, "HSE06": 405.78, "PBEsol": 405.62}, "shifts": [{"from": "free aniline's N bonded to 2 H and C", "eV": {"r²SCAN": 0.4, "HSE06": 0.51, "PBEsol": 0.31}, "initial-state_part_in_r²SCAN_eV": 1.86, "final-state_part_in_r²SCAN_eV": -1.46}], "in_r²SCAN": {"bader_charge_without_and_with_the_hole_e": [-1.3, -1.28], "species'_gain_of_bader_electrons_with_the_hole": 0.15, "correction_for_the_hole's_images_already_included_eV": 3.53}}, {"line": "C 1s", "atom": "C2", "which_is": "C in aniline, bonded to 2 C and N", "atoms_like_it_with_itself": 1, "bond_lengths_ang": {"C": [1.39, 1.4], "N": [1.43]}, "height_over_the_clean_face's_outermost_heavy_atom_ang": 2.0, "binding_energy_eV": {"r²SCAN": 291.29, "HSE06": 291.39, "PBEsol": 291.29}, "shifts": [{"from": "free aniline's C bonded to N and 2 C", "eV": {"r²SCAN": -0.05, "HSE06": -0.02, "PBEsol": -0.11}, "initial-state_part_in_r²SCAN_eV": 1.22, "final-state_part_in_r²SCAN_eV": -1.27}], "in_r²SCAN": {"bader_charge_without_and_with_the_hole_e": [0.33, -0.86], "species'_gain_of_bader_electrons_with_the_hole": 0.12, "correction_for_the_hole's_images_already_included_eV": 3.67}}, {"line": "C 1s", "atom": "C3", "which_is": "C in aniline, bonded to H and 2 C", "atoms_like_it_with_itself": 5, "bond_lengths_ang": {"H": [1.08], "C": [1.39, 1.39]}, "height_over_the_clean_face's_outermost_heavy_atom_ang": 2.6, "binding_energy_eV": {"r²SCAN": 290.02, "HSE06": 290.12, "PBEsol": 290.04}, "shifts": [{"from": "free aniline's C bonded to H and 2 C (the one at 289.86 eV in r²SCAN, 1.39 and 1.40 Å from its heavy neighbours)", "eV": {"r²SCAN": 0.16, "HSE06": 0.21, "PBEsol": 0.08}, "initial-state_part_in_r²SCAN_eV": 1.23, "final-state_part_in_r²SCAN_eV": -1.07}], "in_r²SCAN": {"bader_charge_without_and_with_the_hole_e": [0.0, -1.25], "species'_gain_of_bader_electrons_with_the_hole": 0.11, "range_of_the_like_atoms'_initial-state_shifts_from_this_one_eV": [-0.14, 0.05], "correction_for_the_hole's_images_already_included_eV": 3.72}}, {"line": "Ti 2p3/2", "atom": "Ti4", "which_is": "surface Ti bonded to 5 O, and to N of the species", "atoms_like_it_with_itself": 1, "bond_lengths_ang": {"O": [1.84, 1.85, 1.96, 1.97, 2.04], "species N": [2.34]}, "height_over_the_clean_face's_outermost_heavy_atom_ang": -0.8, "doubt": "Its energy was slow to settle, probably as electrons drifted into a level that the hole pulls down. So every functional's value may include some or all of that transfer, and a measured line may be split, or lie higher. ", "binding_energy_eV": {"r²SCAN": 463.23, "HSE06": 463.49, "PBEsol": 462.85}, "shifts": [{"from": "the substrate's own line", "eV": {"r²SCAN": -0.17, "HSE06": -0.21, "PBEsol": -0.13}, "initial-state_part_in_r²SCAN_eV": -0.25, "final-state_part_in_r²SCAN_eV": 0.08}], "in_r²SCAN": {"bader_charge_without_and_with_the_hole_e": [2.28, 2.06], "correction_for_the_hole's_images_already_included_eV": 3.22}}], "agreement_of_the_functionals": {"shifts_whose_sign_they_agree_on": 2, "shifts_whose_sign_they_disagree_on": 0, "other_shifts_within_0.1_eV_of_zero_in_one_or_more": 2, "their_mean_span": "0.12 eV, or 63% of the shifts' mean size"}, "clean_face's_top_atoms'_binding_energies_in_r²SCAN_eV": ["Ti bonded to 5 O, 0.9 Å deep: 463.26", "Ti bonded to 6 O, 1.4 Å deep: 463.46"], "structure": {"about": "In Å, with z along the outward normal. The atoms with lines are numbered, and the rest of the species and the slab's nearest atoms follow.", "cell_ang": [[11.325, 0.0, 0.0], [0.0, 10.247, 0.0], [0.0, 0.0, 27.0]], "atoms": ["N1 0.00 0.00 0.00", "C2 -1.19 0.49 0.63", "C3 -1.18 1.74 1.25", "Ti4 0.35 0.89 -2.14", "C -2.35 2.25 1.79", "C -3.54 1.54 1.71", "C -3.55 0.29 1.10", "C -2.38 -0.24 0.56", "H 0.83 0.24 0.53", "H -0.03 -1.01 -0.13", "H -0.26 2.31 1.28", "H -2.33 3.22 2.26", "H -4.45 1.95 2.12", "H -4.46 -0.29 1.03", "H -2.38 -1.22 0.10", "O 0.36 2.54 -1.34", "O 0.39 1.87 -3.70", "O -1.55 0.44 -2.21", "O 2.26 0.38 -1.98", "O 0.36 -1.04 -2.83", "O -1.48 -2.58 -1.43", "Ti 0.36 3.66 -2.78", "O 2.22 -2.60 -1.38", "Ti 2.24 -1.43 -2.81", "Ti -1.53 -1.41 -2.89", "O -3.43 -1.06 -2.79", "Ti -3.43 0.91 -2.23", "O -5.32 0.39 -2.00", "O -3.39 2.52 -1.37", "O -5.31 -2.61 -1.37"]}, "run_times": ["the ground state of a slab in VASP, in PBEsol and then r²SCAN and then HSE06, with its answer to a field (158 atoms): 5,951 s on 16 vCPUs (AMD EPYC).", "a core hole of a slab in VASP, in PBEsol and then r²SCAN and then HSE06, 4 runs (158 atoms): 2,752 to 4,033 s each on 16 vCPUs (AMD EPYC)."]}